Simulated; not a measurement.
{"material": "amorphous SiO₂/largely crystalline HfO₂ with an oxide layer of Zr, at 3.6×10¹⁴ cations/cm²", "family": "thinner and thicker dipole layers between amorphous silica and largely crystalline hafnia", "design": {"dopant": "Zr", "codopant": null, "share": 50, "cations": 4}, "added_cations_1e14_per_cm2": {"Zr": 3.63}, "method": "Learned potentials made this structure. NEP89 quenched the two films, and PET-MAD relaxed them, and then, with every mass set to 25 u, melted the middle of the stack at 5000 K, held it at 3200 K for 4.5 ps, cooled it to 1400 K in 9 ps and then to 100 K, and relaxed it. r²SCAN at 500 eV (PAW, Γ point, dipole correction) then relaxed it for up to 12 steps, towards 0.12 eV/Å. Atoms tagged 0 stayed where the potentials put them, and those tagged 2 moved as one body. The undoped stacks' and crystalline oxides' values were calculated beforehand in the DFT code, with the same PAW files. A threshold shift is the vacuum step of a blank, which is the same stack with a layer of HfO₂, less this stack's. The blank's layer has as many cations as this one. What HSE06 adds to the blank is taken from a blank with eight. No cell was tested for whether bonds still join the silica to the hafnia.", "check_against_measurements": "At this dose the method failed its check. With La, Al and Y, mean shifts from the blank were 0.165 V off, where predicting no shift gives 0.166, though the three came out in the measured order. From the stack with no layer, which wasn't the check's zero, they were 0.05 V off. The measured values were interpolated or scaled from other doses, and the other elements and quantities are unchecked at this one. No measured shift was compared for Zr.", "limits": "There is no silicon channel, gate metal or fixed charge, and the layer was put at the interface by hand. The potentials have no explicit long-range electrostatics. PET-MAD's energies favour large dipoles more than r²SCAN's do, so it probably exaggerates differences between layers. The slab's free faces can set its gap. The melt's height is fixed by an assumed volume for each oxide, which the added thickness mostly repeats.", "note": "This is one small glass. Its step scatters from glass to glass by 0.6 to 1.2 V, depending on the layer, so only the mean of many is a prediction. A state's shares are as the DFT code divides it among the atoms, and another division would give other shares.", "zero_of_the_shifts": "The blank only adds HfO₂ to HfO₂, which should shift nothing, yet its vacuum step lies 0.21 ± 0.05 V from that of the stack with no layer, for an unknown cause. So the zero of these shifts is unsure by about that much, and those from the blank were mostly more negative than the measured ones. This layer's mean shift is negative from the blank and positive from the stack with no layer, so the calculation doesn't show which way it moves a threshold.", "threshold_shift_of_all_cells_V": {"mean": -0.005, "standard_error": 0.066, "cells": 126, "mean_from_the_stack_with_no_layer": 0.207}, "r2SCAN": {"vacuum_step_hafnia_less_silica_eV": -1.112, "slab_gap_eV": 4.115, "highest_filled_state_shares": {"O": 0.95, "Si": 0.0, "Hf": 0.03, "Zr": 0.02}, "lowest_empty_state_shares": {"O": 0.4, "Si": 0.0, "Hf": 0.59, "Zr": 0.01}, "threshold_shift_V": 0.052, "largest_force_left_eV_per_angstrom": 0.094, "dopants": {"Zr": {"effective_coordination_number": 5.09, "oxygen_bond_angstrom": 2.062, "share_of_its_oxygens_on_Si": 0.19, "share_of_its_oxygens_on_Hf": 0.62}}, "Si_O_Si_bridges": 44, "oxygens_on_one_Si": 7, "O_O_bonds": 0}, "structure_from_the_learned_potentials": {"cell_angstrom": [10.5, 10.5, 28.0], "elements": "O O Si O O O O Si Si O O Si O O O Si O O Si Si Si O O Si O O O Si O O Si Si O O O O O Si Si O O O Si Si O O Si O O Si O O O O O O O O O Si O Si Si O O O O Si Si O O Si Hf O O O Hf Hf O O O Hf O Hf O Hf Hf O O Hf Hf O O O O Hf O O O O Hf Hf O Hf Hf O O O O O O O O O Hf Hf Hf Hf O O O O O Hf O O Hf O O O O Hf O O O Hf Hf O O O Hf O O O O O Zr O Zr O Zr Zr O O O O", "tags": "100010111010110001101101111100110011101101010001000101011110010100001000112212121111212222222122211212122112112211121222122111111112122211221221111111111111", "positions_angstrom": [[9.827, 3.283, 9.937], [0.514, 7.755, 8.106], [7.578, 5.099, 6.145], [5.448, 2.96, 7.499], [9.649, 1.136, 11.359], [6.96, 9.418, 5.927], [2.134, 4.383, 16.808], [9.545, 4.684, 10.766], [2.682, 0.516, 9.622], [1.35, 4.02, 5.56], [6.758, 7.282, 16.639], [0.034, 3.964, 6.545], [1.298, 1.36, 9.838], [6.663, 8.581, 14.283], [3.249, 5.728, 5.79], [6.077, 6.374, 8.398], [7.47, 6.648, 5.571], [9.914, 6.015, 9.877], [10.209, 1.678, 9.944], [3.808, 7.034, 6.555], [6.6, 10.144, 14.015], [7.988, 4.923, 11.183], [5.039, 7.69, 5.726], [8.147, 1.368, 11.925], [2.314, 4.404, 11.65], [10.111, 8.965, 11.992], [5.592, 9.737, 10.498], [7.094, 6.248, 11.356], [6.71, 7.757, 7.831], [0.316, 5.029, 7.736], [6.855, 10.487, 9.814], [4.594, 9.862, 11.781], [4.504, 6.445, 7.928], [2.979, 3.756, 7.631], [8.012, 2.584, 12.885], [3.269, 0.057, 11.096], [10.338, 4.701, 12.155], [4.164, 3.02, 8.456], [1.307, 5.164, 12.717], [4.262, 8.409, 12.405], [4.05, 3.232, 5.308], [2.011, 5.868, 9.399], [5.555, 2.891, 5.892], [4.389, 6.801, 12.492], [9.461, 0.794, 8.739], [3.743, 1.508, 8.864], [9.966, 0.881, 7.209], [8.116, 9.497, 10.163], [0.534, 10.145, 6.896], [2.902, 4.169, 6.04], [2.411, 9.718, 8.636], [6.315, 6.445, 9.97], [6.595, 4.036, 5.38], [5.341, 0.119, 13.044], [0.008, 2.388, 6.932], [7.865, 10.314, 12.674], [10.05, 6.606, 14.339], [5.956, 6.133, 12.524], [7.936, 7.547, 11.876], [0.559, 6.25, 8.747], [9.084, 4.483, 5.979], [8.572, 9.015, 11.635], [1.488, 8.949, 7.55], [4.14, 4.024, 9.76], [8.576, 0.774, 6.399], [6.12, 1.372, 5.717], [6.996, 5.216, 7.68], [7.029, 0.372, 6.653], [3.066, 5.112, 10.395], [2.605, 8.134, 6.664], [6.599, 0.377, 8.278], [6.583, 7.89, 6.207], [2.317, 9.058, 16.89], [5.291, 5.927, 18.707], [6.478, 5.543, 22.684], [1.559, 0.295, 20.878], [1.612, 3.751, 18.58], [2.67, 9.042, 21.16], [6.949, 0.574, 15.313], [9.336, 3.793, 20.68], [1.381, 4.678, 14.241], [0.531, 5.486, 15.851], [1.88, 6.985, 16.526], [9.074, 3.694, 18.188], [4.036, 2.045, 22.649], [0.494, 8.161, 13.598], [0.084, 0.292, 22.265], [4.089, 0.296, 20.684], [9.285, 2.045, 22.64], [2.673, 2.045, 21.169], [7.92, 5.542, 21.156], [9.283, 5.548, 22.636], [6.48, 9.038, 22.685], [0.074, 2.378, 18.639], [1.227, 2.043, 22.692], [5.335, 0.289, 22.269], [4.087, 3.792, 20.685], [7.608, 5.374, 14.669], [9.429, 6.86, 16.681], [6.806, 3.79, 20.877], [3.497, 5.988, 17.404], [5.333, 7.29, 22.263], [3.974, 6.144, 13.9], [5.334, 3.791, 22.27], [7.922, 2.042, 21.162], [7.817, 5.176, 18.885], [2.682, 5.411, 19.102], [1.556, 3.793, 20.879], [4.961, 4.757, 16.585], [2.648, 2.017, 19.055], [9.334, 7.292, 20.673], [6.806, 0.291, 20.875], [0.031, 5.186, 18.504], [5.912, 10.044, 18.222], [7.084, 1.02, 17.439], [0.081, 3.793, 22.268], [6.029, 7.829, 18.298], [2.67, 5.544, 21.163], [1.226, 5.545, 22.686], [9.338, 0.296, 20.678], [9.542, 1.751, 14.896], [4.084, 7.29, 20.679], [6.479, 2.039, 22.689], [4.072, 0.564, 18.448], [7.833, 2.195, 19.043], [1.557, 6.778, 12.612], [0.397, 0.278, 18.825], [5.328, 2.172, 18.161], [7.377, 3.171, 16.857], [3.674, 10.466, 16.656], [1.338, 9.33, 15.006], [0.081, 7.292, 22.26], [7.937, 8.404, 18.947], [1.553, 7.293, 20.868], [4.036, 9.04, 22.635], [7.92, 9.041, 21.155], [6.041, 4.099, 18.293], [2.505, 9.675, 18.929], [6.804, 7.292, 20.867], [1.228, 9.039, 22.685], [9.572, 7.24, 18.577], [9.285, 9.043, 22.63], [4.035, 5.545, 22.64], [9.276, 9.038, 14.685], [0.24, 8.776, 18.416], [6.059, 3.289, 14.419], [8.144, 7.348, 15.151], [3.896, 6.318, 11.047], [10.059, 0.112, 15.685], [4.077, 7.93, 17.479], [5.59, 5.073, 14.654], [8.124, 3.249, 14.807], [7.122, 1.365, 10.659], [1.103, 0.371, 17.017], [9.636, 4.07, 16.224], [9.011, 0.301, 17.474]]}, "structure_after_r2SCAN": {"cell_angstrom": [10.5, 10.5, 28.0], "elements": "O O Si O O O O Si Si O O Si O O O Si O O Si Si Si O O Si O O O Si O O Si Si O O O O O Si Si O O O Si Si O O Si O O Si O O O O O O O O O Si O Si Si O O O O Si Si O O Si Hf O O O Hf Hf O O O Hf O Hf O Hf Hf O O Hf Hf O O O O Hf O O O O Hf Hf O Hf Hf O O O O O O O O O Hf Hf Hf Hf O O O O O Hf O O Hf O O O O Hf O O O Hf Hf O O O Hf O O O O O Zr O Zr O Zr Zr O O O O", "tags": "100010111010110001101101111100110011101101010001000101011110010100001000112212121111212222222122211212122112112211121222122111111112122211221221111111111111", "positions_angstrom": [[9.753, 3.257, 9.836], [0.514, 7.755, 8.106], [7.578, 5.099, 6.145], [5.448, 2.96, 7.499], [9.617, 1.113, 11.325], [6.96, 9.418, 5.927], [1.884, 4.094, 16.619], [9.473, 4.641, 10.68], [2.66, 0.527, 9.604], [1.35, 4.02, 5.56], [6.388, 6.689, 16.154], [0.034, 3.964, 6.545], [1.286, 1.387, 9.813], [6.559, 8.508, 14.222], [3.249, 5.728, 5.79], [6.077, 6.374, 8.398], [7.47, 6.648, 5.571], [9.893, 6.0, 9.854], [10.192, 1.676, 9.925], [3.808, 7.034, 6.555], [6.52, 10.05, 13.886], [7.921, 4.889, 11.094], [5.039, 7.69, 5.726], [8.097, 1.286, 11.849], [2.247, 4.255, 11.523], [10.094, 8.88, 11.831], [5.502, 9.627, 10.419], [7.032, 6.198, 11.351], [6.71, 7.757, 7.831], [0.316, 5.029, 7.736], [6.787, 10.383, 9.783], [4.514, 9.784, 11.709], [4.504, 6.445, 7.928], [2.979, 3.756, 7.631], [7.868, 2.532, 12.739], [3.212, 0.036, 11.069], [10.266, 4.559, 12.053], [4.164, 3.02, 8.456], [1.24, 4.984, 12.602], [4.162, 8.35, 12.37], [4.05, 3.232, 5.308], [2.017, 5.877, 9.378], [5.555, 2.891, 5.892], [4.327, 6.745, 12.51], [9.461, 0.794, 8.739], [3.743, 1.508, 8.864], [9.966, 0.881, 7.209], [8.043, 9.38, 10.105], [0.534, 10.145, 6.896], [2.902, 4.169, 6.04], [2.411, 9.718, 8.636], [6.264, 6.467, 9.973], [6.595, 4.036, 5.38], [5.286, 0.057, 12.932], [0.008, 2.388, 6.932], [7.825, 10.22, 12.591], [9.942, 6.399, 14.15], [5.907, 6.11, 12.531], [7.908, 7.473, 11.913], [0.559, 6.25, 8.747], [9.084, 4.483, 5.979], [8.535, 8.934, 11.574], [1.488, 8.949, 7.55], [4.17, 4.029, 9.738], [8.576, 0.774, 6.399], [6.12, 1.372, 5.717], [6.996, 5.216, 7.68], [7.029, 0.372, 6.653], [3.041, 5.062, 10.361], [2.605, 8.134, 6.664], [6.599, 0.377, 8.278], [6.583, 7.89, 6.207], [2.133, 8.785, 16.682], [5.05, 5.705, 18.47], [6.2, 5.231, 22.46], [1.281, -0.017, 20.654], [1.375, 3.429, 18.368], [2.392, 8.73, 20.936], [6.859, 0.52, 15.146], [9.058, 3.481, 20.456], [1.295, 4.476, 14.112], [0.308, 5.215, 15.674], [1.578, 6.709, 16.407], [8.825, 3.427, 18.032], [3.758, 1.733, 22.425], [0.399, 7.967, 13.423], [-0.194, -0.02, 22.042], [3.811, -0.016, 20.46], [9.007, 1.733, 22.416], [2.395, 1.733, 20.945], [7.642, 5.23, 20.933], [9.005, 5.236, 22.412], [6.202, 8.726, 22.461], [-0.181, 2.095, 18.45], [0.949, 1.731, 22.469], [5.057, -0.023, 22.046], [3.809, 3.48, 20.461], [7.594, 5.115, 14.418], [9.142, 6.587, 16.469], [6.528, 3.478, 20.654], [3.231, 5.686, 17.201], [5.056, 6.978, 22.039], [3.911, 6.08, 13.912], [5.056, 3.479, 22.046], [7.644, 1.73, 20.938], [7.544, 4.884, 18.716], [2.445, 5.09, 18.89], [1.279, 3.481, 20.655], [4.665, 4.386, 16.467], [2.392, 1.694, 18.83], [9.056, 6.98, 20.449], [6.528, -0.021, 20.651], [-0.207, 4.91, 18.317], [5.711, 9.72, 17.935], [6.866, 0.761, 17.281], [-0.196, 3.481, 22.044], [5.818, 7.484, 17.841], [2.392, 5.232, 20.939], [0.948, 5.233, 22.463], [9.06, -0.016, 20.454], [9.405, 1.525, 14.666], [3.806, 6.978, 20.455], [6.201, 1.727, 22.465], [3.864, 0.252, 18.257], [7.622, 1.877, 18.856], [1.505, 6.594, 12.498], [0.122, 0.006, 18.619], [5.123, 1.856, 18.017], [7.137, 2.958, 16.741], [3.466, 10.21, 16.458], [1.23, 9.108, 14.808], [-0.197, 6.98, 22.036], [7.663, 7.983, 18.588], [1.275, 6.981, 20.644], [3.758, 8.729, 22.411], [7.642, 8.73, 20.931], [5.77, 3.811, 18.139], [2.331, 9.316, 18.717], [6.526, 6.98, 20.644], [0.95, 8.728, 22.461], [9.38, 6.924, 18.374], [9.008, 8.731, 22.406], [3.757, 5.233, 22.416], [9.172, 8.804, 14.468], [-0.034, 8.518, 18.271], [5.898, 3.208, 14.334], [8.032, 7.092, 14.857], [3.858, 6.225, 11.08], [9.893, -0.094, 15.478], [3.868, 7.623, 17.12], [5.527, 5.012, 14.686], [7.921, 3.026, 14.68], [7.058, 1.252, 10.612], [0.898, 0.087, 16.846], [9.435, 3.786, 16.079], [8.806, 0.047, 17.258]]}, "run_times": ["melt and quench of 2 cells with the learned potential PET-MAD, 64 runs (156 atoms): 1,876 to 5,556 s each on 4 vCPUs (AMD EPYC, Intel Xeon).", "r²SCAN relaxation, 128 runs (156 atoms): 100 to 693 s each on 16 vCPUs (AMD EPYC, Intel Xeon).", "HSE06 single point, 4 runs (156 atoms): 367 to 879 s each on 16 vCPUs (AMD EPYC, Intel Xeon)."]}